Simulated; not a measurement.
{"formula": "Eu2NH", "space_group": "R-3m", "property": "band gap", "method": {"name": "HSE06, without phonons or spin–orbit coupling", "program": "our DFT code", "known_error": "In our tests on three rock-salt chalcogenides of divalent europium, HSE06's gap was 1 to 1.5 eV narrower than the measured one, and we have no test on its other compounds."}, "notes": ["The least direct gap is taken within one spin.", "With divalent europium this gap depends on the code: VASP's is usually about 0.3 eV narrower than our DFT code's.", "HSE06's band edges were sought on its k-mesh, at points where the ground state's bands lie at or near their edges, and where its own levels pointed to a narrower gap. So a place that symmetry doesn't fix is usually taken from those bands, and is only rough.", "HSE06 with spin–orbit coupling isn't set up here for magnets.", "Coordinates of k are in the reciprocal axes of the conventional cell.", "The remaining notes are on the crystal's structure and ground state.", "r²SCAN can make the volume of a compound of divalent Eu 5% too small.", "r²SCAN can choose the wrong magnetic order in a metal."], "caution": "The crystal's structure or ground state is in some doubt; see the notes after the results.", "structure": {"cell": {"a": 3.622, "c": 18.236}, "sites": [["Eu", "6c", 0, 0, 0.2578], ["N", "3a", 0, 0, 0], ["H", "3b", 0, 0, 0.5]], "relaxed_in": "r²SCAN", "starting_structure": "a calculated one, made by putting other elements into a structure from the Materials Project or the Crystallography Open Database and relaxing it with the learned potential PET-OMat"}, "values": {"band_gap_eV": 0.48, "gap_type": "indirect", "valence_top_at": "near k = (0.11, 0.17, 1.44)", "conduction_bottom_at": "zone-boundary point k = (0, 0.5, 1)", "least_direct_gap_eV": 0.81, "least_direct_gap_at": "zone-boundary point k = (0, 0.5, 1)", "band_gap_with_spin_orbit_eV": null}, "ground_state": {"method": "r²SCAN", "program": "our DFT code", "energy_above_hull_meV_per_atom": 0, "band_gap_eV": 0.0, "magnetic_order": "ferromagnetic"}, "notes_on_the_results": {"notes": ["Both edges belong to the majority spin.", "The remaining notes are on the crystal's structure and ground state.", "r²SCAN puts europium's filled 4f states too high, which often closes a gap, and then makes its magnetic order unreliable. In that functional the crystal's electrons nearly fill whole bands, so the real one may well be a semiconductor."]}, "run_times": {"this_property": ["Our DFT code, HSE06 single point with band energies, 3 runs (4 atoms, 256 k-points, spin-polarised): from 40 s (bands at 4 k-points) to 45 s (bands at 5 k-points) on 16 vCPUs (Intel Xeon), summing to 2.1 min.", "Our DFT code, PBEsol+U single point, 2 runs (4 atoms, 32 k-points, spin-polarised): 5 to 6 s each on 4 vCPUs (Intel Xeon).", "Our DFT code, PBEsol+U search for the lowest filling of the orbitals (4 atoms, 32 k-points, spin-polarised, light settings): 5 s on 4 vCPUs (Intel Xeon).", "Together these used 35 vCPU-minutes."]}}